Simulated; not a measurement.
{"formula": "BiCrSbO6", "space_group": "P4_2nm", "property": "magnetic ground state among collinear orders", "method": {"name": "r²SCAN+U (U = 1 eV on Cr)", "program": "dft", "known_error": "On oxides and halides with a U in our tests, it told rightly whether a magnet has a net moment or is an antiferromagnet in 158 of 184, missed measured ordered moments by 0.3 μB on average, and gave an order to 10 of 11 that really have none. Its competing phases and elements may have used one too. Put on one zero, their energies agreed within 0.13 meV per atom in nine of ten, but about one magnetic run in fifty ended in another state."}, "notes": ["The moments are spins alone, and a site's is that within a sphere whose radius is about 0.4 of its atom's shortest bond.", "A label such as O1 counts that element's sites, in the structure's order.", "The values with spin–orbit coupling rest on a further run, with no atom moved and the spins started along c. All the others leave it out.", "In our tests on oxides, the gap in r²SCAN with a U missed measured ones by 0.5 eV on average, and was about as often too wide as too narrow."], "caution": "Some of these results are doubtful; see the notes after them.", "structure": {"cell": {"a": 4.777, "c": 9.63}, "sites": [["Bi", "2a", 0, 0, 0], ["Cr", "2a", 0, 0, 0.3305], ["Sb", "2a", 0, 0, 0.6674], ["O", "4c", 0.1752, 0.1752, 0.5001], ["O", "4c", 0.2032, 0.2032, 0.8174], ["O", "4c", 0.2028, 0.2028, 0.1816]], "relaxed_in": "r²SCAN+U (U = 1 eV on Cr)", "starting_structure": "a calculated one from the Alexandria database"}, "values": {"magnetic_order": "antiferromagnetic", "kind_of_order_is_decided_in_this_method": true, "net_moment_μB_per_formula_unit": 0.0, "site_moments_μB": {"Bi": [0.08, -0.08], "Cr": [2.38, -2.38], "O1": [0.05, -0.05], "O2": [0.07, -0.07], "O3": [0.09, -0.09]}, "with_spin_orbit": {"sizes_of_spin_moments_μB": {"Cr": 2.38}}, "without_it_on_the_same_k_points": {"sizes_of_spin_moments_μB": {"Cr": 2.38}}, "list_of_orders": [{"order": "the ground state's order (spins opposed in half of the Cr–Cr pairs at 4.78 Å, half at 5.88 Å and all at 6.76 Å)", "energy_meV_per_magnetic_atom": -5.6}, {"order": "parallel spins", "energy_meV_per_magnetic_atom": 0}, {"order": "spins opposed in half of the Cr–Cr pairs at 4.78 Å, half at 5.88 Å and half at 6.76 Å", "energy_meV_per_magnetic_atom": 21}, {"order": "spins opposed in none of the Cr–Cr pairs at 4.78 Å, half at 5.88 Å and none at 6.76 Å", "energy_meV_per_magnetic_atom": 25}, {"order": "spins opposed in all of the Cr–Cr pairs at 4.78 Å, half at 5.88 Å and none at 6.76 Å", "energy_meV_per_magnetic_atom": 32}]}, "ground_state": {"method": "r²SCAN+U", "program": "dft", "energy_above_hull_meV_per_atom": 121}, "notes_on_the_results": {"notes": ["By their coarse meshes of k-points, the list's energies can be several meV off.", "Spins are opposed in half of the Cr–Cr pairs at 4.78 Å and in half at 5.88 Å. The spins form (100) layers 2.4 Å apart, two up and two down.", "This is the lowest state found from nine collinear starts. The list's distances and energies, per Cr, are from rougher runs with fewer k-points, on the structure relaxed from parallel spins. With the two compared states relaxed and with the full k-points, this state lies 10.1 meV per Cr below parallel spins. The list leaves out further states, from +54 up.", "By our own fit to the orders' energies, the couplings compete. So a non-collinear order, which this search leaves out, may be lower.", "The electrons with a U may settle in several states, and this is the lowest that a search found in this cell.", "The ground state's band edges weren't searched for again with spin–orbit coupling, so its gap with that may be too wide."]}}